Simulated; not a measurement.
{"formula": "Ba2InSbSe5", "space_group": "Cmc2_1", "property": "an insulator's quasiparticle gap, as photoemission measures it", "method": {"name": "G₀W₀, starting from the crystal as relaxed in r²SCAN+rVV10", "program": "dft", "settings": {"start": "r²SCAN"}, "as_run": ["G₀W₀ from r²SCAN, by the DFT code, on the structure that r²SCAN+rVV10 relaxed in the DFT code, with the screening's full dependence on frequency and without spin–orbit coupling or phonons."], "by_quantity": ["band gap, least direct gap: G₀W₀ from r²SCAN"], "in_general": "One step of many-body perturbation theory corrects a starting functional's band edges for screened exchange and correlation. Excitons, phonons and spin–orbit coupling, which usually lower absorption edges, are left out. Started from r²SCAN it averaged 0.1 eV above 24 simple solids' measured gaps, and started from HSE06 0.3, scattering by 0.2. From r²SCAN, shallow filled d levels left gaps too narrow, by 1.4 eV in CuCl and 0.5 in ZnO, probably partly because our basis is incomplete. The DFT code calculates the quasiparticle levels. Our own scripts extrapolate them in plane waves and k-points, interpolate the corrections onto the crystal's denser bands, and for heavy atoms may estimate spin–orbit coupling from its effect in r²SCAN."}, "notes": ["G₀W₀ from r²SCAN, by the DFT code, on the structure that r²SCAN+rVV10 relaxed in the DFT code, with the screening's full dependence on frequency and without spin–orbit coupling or phonons."], "caution": "Some of these results are doubtful; see the notes after them.", "values": {"band_gap_by_G₀W₀_from_r²SCAN_in_eV": 1.76, "least_direct_gap_by_G₀W₀_from_r²SCAN_in_eV": 2.28, "excess_of_the_least_direct_gap_over_the_band_gap_by_G₀W₀_from_r²SCAN_in_eV": 0.52}, "structure": {"cell": {"a": 4.304, "b": 19.022, "c": 13.157}, "sites": [["Ba", "4a", 0, 0.1134, 0], ["Ba", "4a", 0, 0.1297, 0.3788], ["In", "4a", 0, 0.4393, 0.2418], ["Sb", "4a", 0, 0.218, 0.6658], ["Se", "4a", 0, 0.0439, 0.6306], ["Se", "4a", 0, 0.2836, 0.0252], ["Se", "4a", 0, 0.3104, 0.3213], ["Se", "4a", 0, 0.3545, 0.687], ["Se", "4a", 0, 0.4963, 0.9121]], "relaxed_in": "r²SCAN+rVV10", "starting_structure": "a measured one from the Crystallography Open Database"}, "notes_on_the_results": {"notes": ["Band gap by G₀W₀: 1.76 eV, indirect, from a point near k = (0.27, 0.95, 0.01) to Γ. The least direct gap is 2.28 eV, at Γ. Here k is in the reciprocal axes of the conventional cell.", "In r²SCAN without rVV10, G₀W₀'s two edge states lie 1.13 eV apart. With bare exact exchange in place of r²SCAN's exchange and correlation they would lie 6.1 eV apart, so screening takes back 4.3 eV. The quasiparticles' weights Z are 0.76 at the top and 0.79 at the bottom.", "Convergence: 10 k-points, with the screening and the empty bands cut off at 100 eV, give an unconverged 1.66 eV. Extrapolating the mesh, from 5 and 10 points, changes that by +0.03 eV. Extrapolating the basis, by runs with harder PAW files and cutoffs of up to 260 eV on a coarser mesh, and by a remainder that is fitted to higher cutoffs in small cells, changes it by +0.07 eV. An edge lies between the mesh's points, where the correction is interpolated. The numerical error is about ±0.06 eV, mostly from the basis.", "Spin–orbit coupling narrows r²SCAN's gap by 0.02 eV, and with its effect on each edge G₀W₀ would give about 1.74 eV."], "on_the_method": {"caveats": ["An edge lies between the mesh's points, where the correction is interpolated. The numerical error is about ±0.06 eV, mostly from the basis."], "uncertainty_of_the_calculation": {"band gap": "0.06 eV"}}}, "run_times": {"this_calculation": ["G₀W₀@r²SCAN quasiparticle energies with their ground state, 3 runs (18 atoms): from 60 s (3 k-points, 1,351 bands, 100 eV screening cutoff) to 1.9 min (5 k-points, 1,351 bands, 100 eV screening cutoff) on 4 vCPUs (Intel Xeon), summing to 4.6 min.", "G₀W₀@r²SCAN quasiparticle energies with their ground state, 2 runs (18 atoms): 95 s (10 k-points, 1,351 bands, 100 eV screening cutoff) and 5.9 min (3 k-points, 2,734 bands, 165 eV screening cutoff) on 16 vCPUs (AMD EPYC).", "G₀W₀@r²SCAN quasiparticle energies with their ground state (18 atoms, 3 k-points, 5,269 bands, 260 eV screening cutoff): 3.2 min on 60 vCPUs (AMD EPYC).", "r²SCAN+rVV10 single point with band energies, 2 runs (18 atoms, 20 k-points): 45 s (bands at 3 k-points) and 70 s (bands at 2 k-points) on 4 vCPUs (Intel Xeon).", "r²SCAN single point, 2 runs (18 atoms): 50 s (20 k-points) and 2.4 min (80 k-points) on 4 vCPUs (Intel Xeon).", "r²SCAN single point with band energies, 2 runs (18 atoms, 20 k-points): 12 s (bands at 21 k-points) and 18 s (bands at 49 k-points) on 16 vCPUs (AMD EPYC).", "r²SCAN single point with band energies, 2 runs (18 atoms, 20 k-points): 61 s (bands at 2 k-points) and 2.0 min (bands at 17 k-points) on 4 vCPUs (Intel Xeon).", "r²SCAN+SOC single point with band energies (18 atoms, 20 k-points, with a search for the band edges over many further k-points): 68 s on 16 vCPUs (AMD EPYC).", "Together these used 6.5 vCPU-hours."]}}